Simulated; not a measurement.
{"formula": "MnS2", "space_group": "Pa-3", "property": "an error bar on a formation energy", "method": {"name": "BEEF-vdW's ensemble, starting from the crystal as relaxed in r²SCAN", "program": "VASP 6.6.1", "settings": {"compare": "elements"}, "run_in": "BEEF-vdW", "as_run": ["Energies in BEEF-vdW, by VASP. Each spread is one standard deviation over its ensemble of functionals, with the structures and densities held.", "The crystal was relaxed again in BEEF-vdW, from its ground state's magnetic order, and its volume grew by 2.6%."], "by_quantity": ["formation energy: BEEF-vdW, with its ensemble's spread"], "in_general": "The crystal, its elements and competing phases are relaxed in BEEF-vdW, which has an ensemble of variants (Wellendorff et al., 2012). All variants are GGAs with the same dispersion, so their spread misses shared errors. Of our 124 nonmagnetic compounds, 65% had a measured enthalpy within one spread. BEEF-vdW's formation enthalpies averaged 0.18 eV per atom too shallow for insulators, 0.12 for carbides, nitrides and borides, and about right for intermetallics. VASP gives the energies, their parts, forces and stresses, and ASE makes the ensemble's members from the parts. Our own scripts step the structures to their minima, take differences between phases, and work out the members' spread and shares."}, "notes": ["Energies in BEEF-vdW, by VASP. Each spread is one standard deviation over its ensemble of functionals, with the structures and densities held.", "It wasn't set against any competing phase.", "All the ensemble's functionals are GGAs, so its spread leaves out what a U or exact exchange would do to d or f electrons with moments. Our 124 test compounds had no moments."], "structure": {"cell": {"a": 6.057}, "sites": [["Mn", "4a", 0, 0, 0], ["S", "8c", 0.4004, 0.4004, 0.4004]], "relaxed_in": "r²SCAN", "starting_structure": "a measured one from the Crystallography Open Database"}, "values": {"formation_energy_in_BEEF-vdW_in_eV_per_atom": -0.473, "spread_of_the_formation_energy_over_BEEF-vdW's_ensemble_in_eV_per_atom": 0.164}, "notes_on_the_results": {"notes": ["The crystal was relaxed again in BEEF-vdW, from its ground state's magnetic order, and its volume grew by 2.6%.", "Formation energy: −0.473 eV per atom, with a spread of 0.164, from α-Mn (space group I-43m, taken as ferrimagnetic, unlike the real metal) and orthorhombic S₈ (space group Fddd)."], "on_the_method": {"uncertainty_of_the_calculation": {"formation energy": "0.16 eV per atom"}}}, "run_times": {"this_calculation": ["VASP, BEEF-vdW single point, 3 runs (24 atoms, spin-polarised): from 1.8 min (18 k-points, light settings) to 5.0 min (64 k-points) on 32 vCPUs, summing to 12 min.", "The learned potential PET-OMat, finite-difference Hessian to precondition DFT's relaxation (24 atoms): 10 s on 4 vCPUs (Intel Xeon).", "VASP, BEEF-vdW relaxation (24 atoms, 24 k-points, spin-polarised, 3 steps): 7.1 min on 32 vCPUs (AMD EPYC).", "VASP, BEEF-vdW single point with its error ensemble, 3 runs: from 2.8 min (32 atoms, 32 k-points) to 30 min (29 atoms, 6×6×6 k-mesh, spin-polarised) on 32 vCPUs, summing to 36 min.", "Together these used 29 vCPU-hours."]}}